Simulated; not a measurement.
{"material": "amorphous Ca₀.₉La₀.₁O₁.₀₅ on GaN", "family": "amorphous insulators on GaN and silicon carbide", "design": {"channel": "GaN", "host": "Ca", "guest": "La", "share": 0.1, "nitrogen": 0}, "what": "one periodic stack of amorphous Ca₀.₉La₀.₁O₁.₀₅ and GaN(0001), with two interfaces", "formula": "Ca50Ga120La6H18N120O68", "method": "Quenched from the melt with the learned potential PET-MAD, and partly relaxed in r²SCAN with the channel's inner planes held. The barriers use this stack's line-up, HSE06 edges for the channel, and dielectric-dependent PBE0 edges for the vibrating glass. The channel is two mirrored halves, whose backs are capped with hydrogen and face each other across a gap.", "check_against_measurements": {"summary": "Barriers for holes were compared with 18 photoemission values from three groups, mostly of simple oxides on GaN. A change of insulator within one group's values was 0.63 eV off, against 1.03 eV for predicting no change, but among the metal oxides alone it was hardly better than predicting no change. Barriers for electrons failed the same check (1.6 eV off, no better than no change), and oxynitrides, the interface's own dipole and the other properties are unchecked.", "properties": {"barrier for holes": {"bar": "missed, with an error in a change of 0.63 eV, where 0.5 was allowed and predicting no change gives 1.03", "least_change_taken_as_resolved": "0.65 eV"}}, "failed": {"barrier for electrons": "an error in a change of 1.63 eV, against a bar of 0.50 and 1.60 for predicting no change"}}, "known_limit": "Against 12 measured cases on GaN and SiC, ten of this method's conduction edges were within about 0.8 eV, as often high as low. MgO's was about 3 eV too low, and that of an oxide of Al and Ti 1.5 eV too high. So a change in the barrier for electrons between insulators was no better than predicting none.", "caveats": ["By our own rule, a cell is partly crystallised if its cations' strongest Bragg peak is over half a perfect crystal's. Glassy ones have 0.15 to 0.4 of it, and some lie between.", "The hybrid's gaps of these glasses can miss those of real films by about 2 eV either way. Silica's is 9.9 eV against a measured 8.9 (Afanas'ev and Stesmans, 2000), and MgO's barriers on GaN are 2.3 eV for holes and 0.1 for electrons, against a measured 1.2 and 2.8 (Supardan and colleagues, 2019)."], "caution": "Some of these results are doubtful; see the notes after them.", "quench_ps": 13.8, "partly_crystallised": false, "strongest_bragg_peak_of_the_cations": 0.283, "barriers_ev": {"electrons": 1.283, "holes": 0.274}, "r2scan_gap_at_one_k_point_ev": 1.599, "largest_force_left_ev_angstrom": 0.609, "structure_from_learned_potential": {"lattice_angstrom": [[9.567, 5.524, 0.0], [-9.567, 5.524, 0.0], [0.0, 0.0, 51.794]], "sites_fractional": [["Ga", 0.9967, 0.4953, 0.5435], ["Ga", 0.1711, 0.8282, 0.542], ["Ga", 0.0171, 0.001, 0.5414], ["Ga", 0.1653, 0.3348, 0.5433], ["Ga", 0.3332, 0.6655, 0.531], ["Ga", 0.3387, 0.1669, 0.5429], ["Ga", 0.4999, 0.51, 0.5427], ["Ga", 0.6679, 0.8314, 0.5315], ["Ga", 0.5033, 0.9981, 0.5435], ["Ga", 0.6736, 0.3348, 0.5428], ["Ga", 0.8328, 0.6686, 0.5442], ["Ga", 0.8372, 0.1658, 0.5435], ["N", 0.1639, 0.6604, 0.5277], ["N", 0.3373, 0.9991, 0.5299], ["N", 0.1747, 0.173, 0.5295], ["N", 0.3319, 0.4975, 0.528], ["N", 0.5014, 0.834, 0.5274], ["N", 0.5039, 0.3396, 0.5311], ["N", 0.6685, 0.665, 0.5279], ["N", 0.8396, 0.9975, 0.5297], ["N", 0.6689, 0.1636, 0.53], ["N", 0.8362, 0.5043, 0.53], ["N", 0.0044, 0.8291, 0.5295], ["N", 0.9989, 0.3311, 0.5295], ["Ga", 0.1621, 0.6656, 0.4903], ["Ga", 0.3336, 0.0003, 0.4922], ["Ga", 0.1686, 0.1681, 0.492], ["Ga", 0.3329, 0.4957, 0.4904], ["Ga", 0.5002, 0.8363, 0.489], ["Ga", 0.5007, 0.3334, 0.4928], ["Ga", 0.6673, 0.6627, 0.4904], ["Ga", 0.8382, 0.0041, 0.491], ["Ga", 0.6674, 0.1669, 0.4924], ["Ga", 0.8337, 0.5005, 0.4924], ["Ga", 0.9999, 0.832, 0.4921], ["Ga", 0.0001, 0.3337, 0.4922], ["N", 0.0, 0.5, 0.4792], ["N", 0.1667, 0.8333, 0.4792], ["N", 0.0, 0.0, 0.4792], ["N", 0.1667, 0.3333, 0.4792], ["N", 0.3333, 0.6667, 0.4792], ["N", 0.3333, 0.1667, 0.4792], ["N", 0.5, 0.5, 0.4792], ["N", 0.6667, 0.8333, 0.4792], ["N", 0.5, 0.0, 0.4792], ["N", 0.6667, 0.3333, 0.4792], ["N", 0.8333, 0.6667, 0.4792], ["N", 0.8333, 0.1667, 0.4792], ["Ga", 0.0, 0.5, 0.4414], ["Ga", 0.1667, 0.8333, 0.4414], ["Ga", 0.0, 0.0, 0.4414], ["Ga", 0.1667, 0.3333, 0.4414], ["Ga", 0.3333, 0.6667, 0.4414], ["Ga", 0.3333, 0.1667, 0.4414], ["Ga", 0.5, 0.5, 0.4414], ["Ga", 0.6667, 0.8333, 0.4414], ["Ga", 0.5, 0.0, 0.4414], ["Ga", 0.6667, 0.3333, 0.4414], ["Ga", 0.8333, 0.6667, 0.4414], ["Ga", 0.8333, 0.1667, 0.4414], ["N", 0.1667, 0.6667, 0.4291], ["N", 0.3333, 1.0, 0.4291], ["N", 0.1667, 0.1667, 0.4291], ["N", 0.3333, 0.5, 0.4291], ["N", 0.5, 0.8333, 0.4291], ["N", 0.5, 0.3333, 0.4291], ["N", 0.6667, 0.6667, 0.4291], ["N", 0.8333, 1.0, 0.4291], ["N", 0.6667, 0.1667, 0.4291], ["N", 0.8333, 0.5, 0.4291], ["N", 0.0, 0.8333, 0.4291], ["N", 1.0, 0.3333, 0.4291], ["Ga", 0.1667, 0.6667, 0.3913], ["Ga", 0.3333, 1.0, 0.3913], ["Ga", 0.1667, 0.1667, 0.3913], ["Ga", 0.3333, 0.5, 0.3913], ["Ga", 0.5, 0.8333, 0.3913], ["Ga", 0.5, 0.3333, 0.3913], ["Ga", 0.6667, 0.6667, 0.3913], ["Ga", 0.8333, 1.0, 0.3913], ["Ga", 0.6667, 0.1667, 0.3913], ["Ga", 0.8333, 0.5, 0.3913], ["Ga", 0.0, 0.8333, 0.3913], ["Ga", 1.0, 0.3333, 0.3913], ["N", 0.0, 0.5, 0.3789], ["N", 0.1667, 0.8333, 0.3789], ["N", 0.0, 0.0, 0.3789], ["N", 0.1667, 0.3333, 0.3789], ["N", 0.3333, 0.6667, 0.3789], ["N", 0.3333, 0.1667, 0.3789], ["N", 0.5, 0.5, 0.3789], ["N", 0.6667, 0.8333, 0.3789], ["N", 0.5, 0.0, 0.3789], ["N", 0.6667, 0.3333, 0.3789], ["N", 0.8333, 0.6667, 0.3789], ["N", 0.8333, 0.1667, 0.3789], ["Ga", 0.0, 0.5, 0.3411], ["Ga", 0.1667, 0.8333, 0.3411], ["Ga", 0.0, 0.0, 0.3411], ["Ga", 0.1667, 0.3333, 0.3411], ["Ga", 0.3333, 0.6667, 0.3411], ["Ga", 0.3333, 0.1667, 0.3411], ["Ga", 0.5, 0.5, 0.3411], ["Ga", 0.6667, 0.8333, 0.3411], ["Ga", 0.5, 0.0, 0.3411], ["Ga", 0.6667, 0.3333, 0.3411], ["Ga", 0.8333, 0.6667, 0.3411], ["Ga", 0.8333, 0.1667, 0.3411], ["N", 0.1667, 0.6667, 0.3288], ["N", 0.3333, 1.0, 0.3288], ["N", 0.1667, 0.1667, 0.3288], ["N", 0.3333, 0.5, 0.3288], ["N", 0.5, 0.8333, 0.3288], ["N", 0.5, 0.3333, 0.3288], ["N", 0.6667, 0.6667, 0.3288], ["N", 0.8333, 1.0, 0.3288], ["N", 0.6667, 0.1667, 0.3288], ["N", 0.8333, 0.5, 0.3288], ["N", 0.0, 0.8333, 0.3288], ["N", 1.0, 0.3333, 0.3288], ["H", 0.3333, 1.0, 0.3091], ["H", 0.1667, 0.1667, 0.3091], ["H", 0.3333, 0.5, 0.3091], ["H", 0.5, 0.8333, 0.3091], ["H", 0.6667, 0.6667, 0.3091], ["H", 0.6667, 0.1667, 0.3091], ["H", 0.8333, 0.5, 0.3091], ["H", 0.0, 0.8333, 0.3091], ["H", 1.0, 0.3333, 0.3091], ["Ga", 0.0027, 0.4945, 0.9951], ["Ga", 0.1658, 0.8322, 0.9969], ["Ga", 0.0081, 0.0014, 0.0086], ["Ga", 0.1668, 0.3324, 0.9994], ["Ga", 0.3401, 0.675, 0.9976], ["Ga", 0.342, 0.1723, 0.999], ["Ga", 0.5032, 0.5071, 0.9994], ["Ga", 0.6766, 0.8573, 0.9995], ["Ga", 0.5007, 0.0038, 0.0073], ["Ga", 0.6753, 0.3383, 0.9981], ["Ga", 0.8328, 0.6727, 0.9984], ["Ga", 0.8197, 0.1501, 0.0008], ["N", 0.168, 0.6659, 0.01], ["N", 0.3309, 0.9994, 0.012], ["N", 0.1752, 0.1698, 0.0128], ["N", 0.3328, 0.5034, 0.0115], ["N", 0.5044, 0.8385, 0.0132], ["N", 0.5073, 0.3397, 0.0118], ["N", 0.6685, 0.6803, 0.011], ["N", 0.8437, 0.0025, 0.0155], ["N", 0.6672, 0.1705, 0.0136], ["N", 0.8406, 0.5067, 0.0105], ["N", 0.003, 0.8319, 0.0129], ["N", 0.9917, 0.3244, 0.0105], ["Ga", 0.1664, 0.6657, 0.0484], ["Ga", 0.3304, 0.9994, 0.0505], ["Ga", 0.1701, 0.1699, 0.051], ["Ga", 0.3338, 0.5011, 0.0494], ["Ga", 0.4998, 0.8313, 0.051], ["Ga", 0.5019, 0.3347, 0.0495], ["Ga", 0.6672, 0.6684, 0.0493], ["Ga", 0.8328, 0.9999, 0.0523], ["Ga", 0.6684, 0.1696, 0.0513], ["Ga", 0.8353, 0.5009, 0.0487], ["Ga", 0.0, 0.83, 0.0508], ["Ga", 0.9991, 0.3333, 0.0491], ["N", 0.0, 0.5, 0.0625], ["N", 0.1667, 0.8333, 0.0625], ["N", 0.0, 0.0, 0.0625], ["N", 0.1667, 0.3333, 0.0625], ["N", 0.3333, 0.6667, 0.0625], ["N", 0.3333, 0.1667, 0.0625], ["N", 0.5, 0.5, 0.0625], ["N", 0.6667, 0.8333, 0.0625], ["N", 0.5, 0.0, 0.0625], ["N", 0.6667, 0.3333, 0.0625], ["N", 0.8333, 0.6667, 0.0625], ["N", 0.8333, 0.1667, 0.0625], ["Ga", 0.0, 0.5, 0.1003], ["Ga", 0.1667, 0.8333, 0.1003], ["Ga", 0.0, 0.0, 0.1003], ["Ga", 0.1667, 0.3333, 0.1003], ["Ga", 0.3333, 0.6667, 0.1003], ["Ga", 0.3333, 0.1667, 0.1003], ["Ga", 0.5, 0.5, 0.1003], ["Ga", 0.6667, 0.8333, 0.1003], ["Ga", 0.5, 0.0, 0.1003], ["Ga", 0.6667, 0.3333, 0.1003], ["Ga", 0.8333, 0.6667, 0.1003], ["Ga", 0.8333, 0.1667, 0.1003], ["N", 0.1667, 0.6667, 0.1126], ["N", 0.3333, 1.0, 0.1126], ["N", 0.1667, 0.1667, 0.1126], ["N", 0.3333, 0.5, 0.1126], ["N", 0.5, 0.8333, 0.1126], ["N", 0.5, 0.3333, 0.1126], ["N", 0.6667, 0.6667, 0.1126], ["N", 0.8333, 1.0, 0.1126], ["N", 0.6667, 0.1667, 0.1126], ["N", 0.8333, 0.5, 0.1126], ["N", 0.0, 0.8333, 0.1126], ["N", 1.0, 0.3333, 0.1126], ["Ga", 0.1667, 0.6667, 0.1504], ["Ga", 0.3333, 1.0, 0.1504], ["Ga", 0.1667, 0.1667, 0.1504], ["Ga", 0.3333, 0.5, 0.1504], ["Ga", 0.5, 0.8333, 0.1504], ["Ga", 0.5, 0.3333, 0.1504], ["Ga", 0.6667, 0.6667, 0.1504], ["Ga", 0.8333, 1.0, 0.1504], ["Ga", 0.6667, 0.1667, 0.1504], ["Ga", 0.8333, 0.5, 0.1504], ["Ga", 0.0, 0.8333, 0.1504], ["Ga", 1.0, 0.3333, 0.1504], ["N", 0.0, 0.5, 0.1628], ["N", 0.1667, 0.8333, 0.1628], ["N", 0.0, 0.0, 0.1628], ["N", 0.1667, 0.3333, 0.1628], ["N", 0.3333, 0.6667, 0.1628], ["N", 0.3333, 0.1667, 0.1628], ["N", 0.5, 0.5, 0.1628], ["N", 0.6667, 0.8333, 0.1628], ["N", 0.5, 0.0, 0.1628], ["N", 0.6667, 0.3333, 0.1628], ["N", 0.8333, 0.6667, 0.1628], ["N", 0.8333, 0.1667, 0.1628], ["Ga", 0.0, 0.5, 0.2006], ["Ga", 0.1667, 0.8333, 0.2006], ["Ga", 0.0, 0.0, 0.2006], ["Ga", 0.1667, 0.3333, 0.2006], ["Ga", 0.3333, 0.6667, 0.2006], ["Ga", 0.3333, 0.1667, 0.2006], ["Ga", 0.5, 0.5, 0.2006], ["Ga", 0.6667, 0.8333, 0.2006], ["Ga", 0.5, 0.0, 0.2006], ["Ga", 0.6667, 0.3333, 0.2006], ["Ga", 0.8333, 0.6667, 0.2006], ["Ga", 0.8333, 0.1667, 0.2006], ["N", 0.1667, 0.6667, 0.2129], ["N", 0.3333, 1.0, 0.2129], ["N", 0.1667, 0.1667, 0.2129], ["N", 0.3333, 0.5, 0.2129], ["N", 0.5, 0.8333, 0.2129], ["N", 0.5, 0.3333, 0.2129], ["N", 0.6667, 0.6667, 0.2129], ["N", 0.8333, 1.0, 0.2129], ["N", 0.6667, 0.1667, 0.2129], ["N", 0.8333, 0.5, 0.2129], ["N", 0.0, 0.8333, 0.2129], ["N", 1.0, 0.3333, 0.2129], ["H", 0.3333, 1.0, 0.2326], ["H", 0.1667, 0.1667, 0.2326], ["H", 0.3333, 0.5, 0.2326], ["H", 0.5, 0.8333, 0.2326], ["H", 0.6667, 0.6667, 0.2326], ["H", 0.6667, 0.1667, 0.2326], ["H", 0.8333, 0.5, 0.2326], ["H", 0.0, 0.8333, 0.2326], ["H", 1.0, 0.3333, 0.2326], ["Ca", 0.7762, 0.8875, 0.8285], ["Ca", 0.1138, 0.2151, 0.8306], ["O", 0.8757, 0.483, 0.7968], ["O", 0.1222, 0.8168, 0.6337], ["O", 0.3332, 0.3578, 0.8496], ["O", 0.5705, 0.8121, 0.7955], ["O", 0.4454, 0.93, 0.9011], ["Ca", 0.761, 0.243, 0.8317], ["O", 0.027, 0.7109, 0.8505], ["O", 0.1221, 0.2255, 0.6374], ["Ca", 0.7827, 0.5773, 0.8268], ["Ca", 0.3233, 0.5079, 0.9454], ["O", 0.385, 0.1925, 0.9068], ["O", 0.7268, 0.0148, 0.973], ["La", 0.4528, 0.9139, 0.8229], ["O", 0.7003, 0.6091, 0.6848], ["O", 0.1272, 0.5843, 0.748], ["O", 0.164, 0.3109, 0.9649], ["O", 0.8423, 0.14, 0.578], ["Ca", 0.3366, 0.3728, 0.7814], ["O", 0.3481, 0.1625, 0.5786], ["Ca", 0.521, 0.3685, 0.5918], ["O", 0.088, 0.1748, 0.917], ["O", 0.4603, 0.6834, 0.6427], ["O", 0.8071, 0.1864, 0.633], ["O", 0.6561, 0.0063, 0.8467], ["Ca", 0.5177, 0.4556, 0.7264], ["O", 0.9904, 0.3275, 0.8273], ["O", 0.2196, 0.8064, 0.7978], ["Ca", 0.4376, 0.2518, 0.8292], ["Ca", 0.9718, 0.2319, 0.9444], ["O", 0.1898, 0.7907, 0.5755], ["O", 0.4955, 0.5516, 0.5766], ["O", 0.4208, 0.5485, 0.7491], ["La", 0.5319, 0.3438, 0.9401], ["O", 0.3895, 0.7136, 0.9635], ["Ca", 0.2405, 0.8253, 0.8786], ["La", 0.9699, 0.6463, 0.938], ["O", 0.9949, 0.9728, 0.6771], ["La", 0.1822, 0.037, 0.9331], ["Ca", 0.5321, 0.9097, 0.9404], ["O", 0.3707, 0.4559, 0.6879], ["O", 0.6842, 0.333, 0.5776], ["O", 0.0131, 0.5035, 0.5784], ["O", 0.7552, 0.8661, 0.6239], ["Ca", 0.2715, 0.3029, 0.8911], ["O", 0.0337, 0.0021, 0.5762], ["Ca", 0.8185, 0.9194, 0.5848], ["Ca", 0.547, 0.6932, 0.6827], ["O", 0.9883, 0.9901, 0.846], ["O", 0.1576, 0.5321, 0.6272], ["O", 0.0248, 0.6559, 0.6886], ["Ca", 0.6018, 0.6437, 0.6152], ["O", 0.2436, 0.1387, 0.8012], ["Ca", 0.9915, 0.3296, 0.6078], ["Ca", 0.9008, 0.0524, 0.6475], ["O", 0.3557, 0.1675, 0.964], ["Ca", 0.187, 0.6868, 0.6583], ["Ca", 0.6685, 0.1549, 0.5989], ["Ca", 0.3438, 0.6905, 0.7704], ["O", 0.2644, 0.5302, 0.8023], ["O", 0.3498, 0.7191, 0.8519], ["Ca", 0.3264, 0.0278, 0.7735], ["O", 0.3371, 0.8873, 0.6864], ["O", 0.131, 0.9067, 0.7474], ["O", 0.3479, 0.0148, 0.8485], ["Ca", 0.9963, 0.6831, 0.5984], ["Ca", 0.5339, 0.3871, 0.6697], ["O", 0.7444, 0.5564, 0.747], ["Ca", 0.331, 0.9694, 0.5987], ["Ca", 0.6528, 0.3671, 0.7768], ["O", 0.4484, 0.4863, 0.9113], ["O", 0.5911, 0.1387, 0.796], ["Ca", 0.181, 0.413, 0.7306], ["O", 0.6389, 0.3359, 0.8543], ["O", 0.506, 0.9618, 0.5777], ["Ca", 0.1733, 0.1958, 0.6833], ["Ca", 0.6785, 0.1618, 0.6659], ["O", 0.4894, 0.4245, 0.6303], ["Ca", 0.8218, 0.5197, 0.7086], ["Ca", 0.2995, 0.4519, 0.6445], ["Ca", 0.0404, 0.0662, 0.7551], ["O", 0.0859, 0.8356, 0.9071], ["O", 0.507, 0.5083, 0.9642], ["Ca", 0.668, 0.6825, 0.9354], ["O", 0.5564, 0.4642, 0.8027], ["O", 0.8339, 0.6967, 0.9636], ["Ca", 0.6425, 0.993, 0.7675], ["O", 0.3636, 0.1761, 0.6849], ["O", 0.1771, 0.3627, 0.5781], ["Ca", 0.1774, 0.1851, 0.5982], ["O", 0.1447, 0.844, 0.9624], ["La", 0.4642, 0.1059, 0.7155], ["O", 0.7753, 0.5971, 0.9086], ["O", 0.6913, 0.9653, 0.677], ["Ca", 0.9318, 0.764, 0.666], ["O", 0.0442, 0.1935, 0.7152], ["O", 0.4542, 0.249, 0.7479], ["Ca", 0.6014, 0.4971, 0.8795], ["Ca", 0.8522, 0.9905, 0.7076], ["Ca", 0.2928, 0.0024, 0.6576], ["Ca", 0.0402, 0.4054, 0.7863], ["Ca", 0.2429, 0.5959, 0.5892], ["O", 0.4364, 0.9288, 0.747], ["Ca", 0.441, 0.5772, 0.8305], ["La", 0.995, 0.6951, 0.7723], ["O", 0.1178, 0.2831, 0.7668], ["Ca", 0.5062, 0.1288, 0.8805], ["Ca", 0.1937, 0.7786, 0.7202], ["Ca", 0.9163, 0.7959, 0.8778], ["Ca", 0.6809, 0.7084, 0.7711], ["Ca", 0.5609, 0.8371, 0.8804], ["O", 0.0149, 0.4778, 0.9596], ["O", 0.7956, 0.9326, 0.7497], ["O", 0.815, 0.6933, 0.5787], ["O", 0.8717, 0.7698, 0.7986], ["Ca", 0.1309, 0.5869, 0.8323], ["O", 0.6607, 0.3013, 0.695], ["O", 0.4889, 0.0569, 0.6331], ["O", 0.6783, 0.6875, 0.853], ["Ca", 0.5796, 0.9061, 0.638], ["O", 0.69, 0.3207, 0.9635], ["O", 0.6576, 0.8511, 0.9175], ["Ca", 0.1215, 0.9177, 0.826]]}, "structure_after_r2scan": {"lattice_angstrom": [[9.567, 5.524, 0.0], [-9.567, 5.524, 0.0], [0.0, 0.0, 51.794]], "sites_fractional": [["Ga", 0.9932, 0.4954, 0.5432], ["Ga", 0.1679, 0.8288, 0.5428], ["Ga", 0.014, 0.0013, 0.5429], ["Ga", 0.1638, 0.3366, 0.5435], ["Ga", 0.334, 0.6664, 0.5316], ["Ga", 0.3368, 0.1715, 0.5429], ["Ga", 0.4992, 0.5116, 0.5437], ["Ga", 0.667, 0.8319, 0.5322], ["Ga", 0.5016, 0.9986, 0.5422], ["Ga", 0.6701, 0.3314, 0.5438], ["Ga", 0.8308, 0.669, 0.5442], ["Ga", 0.8354, 0.1646, 0.5437], ["N", 0.1645, 0.6624, 0.5285], ["N", 0.3339, 0.0008, 0.5302], ["N", 0.1709, 0.173, 0.5298], ["N", 0.3317, 0.4981, 0.5282], ["N", 0.501, 0.8344, 0.5269], ["N", 0.5039, 0.3415, 0.5312], ["N", 0.6666, 0.6653, 0.5281], ["N", 0.8388, 0.9977, 0.5297], ["N", 0.6685, 0.1639, 0.5297], ["N", 0.8316, 0.5025, 0.5303], ["N", 0.0026, 0.8305, 0.5298], ["N", 0.9969, 0.3316, 0.5296], ["Ga", 0.1623, 0.6659, 0.4908], ["Ga", 0.3329, 0.0005, 0.4924], ["Ga", 0.1678, 0.1678, 0.4923], ["Ga", 0.3329, 0.4957, 0.4907], ["Ga", 0.5004, 0.8361, 0.489], ["Ga", 0.5011, 0.3341, 0.4931], ["Ga", 0.6671, 0.6629, 0.4907], ["Ga", 0.8381, 0.0039, 0.4913], ["Ga", 0.6677, 0.1675, 0.4923], ["Ga", 0.8326, 0.5001, 0.4927], ["Ga", 0.9998, 0.8326, 0.4924], ["Ga", 0.9998, 0.3335, 0.4923], ["N", 0.0, 0.5, 0.4792], ["N", 0.1667, 0.8333, 0.4792], ["N", 0.0, 0.0, 0.4792], ["N", 0.1667, 0.3333, 0.4792], ["N", 0.3333, 0.6667, 0.4792], ["N", 0.3333, 0.1667, 0.4792], ["N", 0.5, 0.5, 0.4792], ["N", 0.6667, 0.8333, 0.4792], ["N", 0.5, 0.0, 0.4792], ["N", 0.6667, 0.3333, 0.4792], ["N", 0.8333, 0.6667, 0.4792], ["N", 0.8333, 0.1667, 0.4792], ["Ga", 0.0, 0.5, 0.4414], ["Ga", 0.1667, 0.8333, 0.4414], ["Ga", 0.0, 0.0, 0.4414], ["Ga", 0.1667, 0.3333, 0.4414], ["Ga", 0.3333, 0.6667, 0.4414], ["Ga", 0.3333, 0.1667, 0.4414], ["Ga", 0.5, 0.5, 0.4414], ["Ga", 0.6667, 0.8333, 0.4414], ["Ga", 0.5, 0.0, 0.4414], ["Ga", 0.6667, 0.3333, 0.4414], ["Ga", 0.8333, 0.6667, 0.4414], ["Ga", 0.8333, 0.1667, 0.4414], ["N", 0.1667, 0.6667, 0.4291], ["N", 0.3333, 1.0, 0.4291], ["N", 0.1667, 0.1667, 0.4291], ["N", 0.3333, 0.5, 0.4291], ["N", 0.5, 0.8333, 0.4291], ["N", 0.5, 0.3333, 0.4291], ["N", 0.6667, 0.6667, 0.4291], ["N", 0.8333, 1.0, 0.4291], ["N", 0.6667, 0.1667, 0.4291], ["N", 0.8333, 0.5, 0.4291], ["N", 0.0, 0.8333, 0.4291], ["N", 1.0, 0.3333, 0.4291], ["Ga", 0.1667, 0.6667, 0.3913], ["Ga", 0.3333, 1.0, 0.3913], ["Ga", 0.1667, 0.1667, 0.3913], ["Ga", 0.3333, 0.5, 0.3913], ["Ga", 0.5, 0.8333, 0.3913], ["Ga", 0.5, 0.3333, 0.3913], ["Ga", 0.6667, 0.6667, 0.3913], ["Ga", 0.8333, 1.0, 0.3913], ["Ga", 0.6667, 0.1667, 0.3913], ["Ga", 0.8333, 0.5, 0.3913], ["Ga", 0.0, 0.8333, 0.3913], ["Ga", 1.0, 0.3333, 0.3913], ["N", 0.0, 0.5, 0.3789], ["N", 0.1667, 0.8333, 0.3789], ["N", 0.0, 0.0, 0.3789], ["N", 0.1667, 0.3333, 0.3789], ["N", 0.3333, 0.6667, 0.3789], ["N", 0.3333, 0.1667, 0.3789], ["N", 0.5, 0.5, 0.3789], ["N", 0.6667, 0.8333, 0.3789], ["N", 0.5, 0.0, 0.3789], ["N", 0.6667, 0.3333, 0.3789], ["N", 0.8333, 0.6667, 0.3789], ["N", 0.8333, 0.1667, 0.3789], ["Ga", 0.0, 0.5, 0.3411], ["Ga", 0.1667, 0.8333, 0.3411], ["Ga", 0.0, 0.0, 0.3411], ["Ga", 0.1667, 0.3333, 0.3411], ["Ga", 0.3333, 0.6667, 0.3411], ["Ga", 0.3333, 0.1667, 0.3411], ["Ga", 0.5, 0.5, 0.3411], ["Ga", 0.6667, 0.8333, 0.3411], ["Ga", 0.5, 0.0, 0.3411], ["Ga", 0.6667, 0.3333, 0.3411], ["Ga", 0.8333, 0.6667, 0.3411], ["Ga", 0.8333, 0.1667, 0.3411], ["N", 0.1667, 0.6667, 0.3288], ["N", 0.3333, 1.0, 0.3288], ["N", 0.1667, 0.1667, 0.3288], ["N", 0.3333, 0.5, 0.3288], ["N", 0.5, 0.8333, 0.3288], ["N", 0.5, 0.3333, 0.3288], ["N", 0.6667, 0.6667, 0.3288], ["N", 0.8333, 1.0, 0.3288], ["N", 0.6667, 0.1667, 0.3288], ["N", 0.8333, 0.5, 0.3288], ["N", 0.0, 0.8333, 0.3288], ["N", 1.0, 0.3333, 0.3288], ["H", 0.3333, 1.0, 0.3091], ["H", 0.1667, 0.1667, 0.3091], ["H", 0.3333, 0.5, 0.3091], ["H", 0.5, 0.8333, 0.3091], ["H", 0.6667, 0.6667, 0.3091], ["H", 0.6667, 0.1667, 0.3091], ["H", 0.8333, 0.5, 0.3091], ["H", 0.0, 0.8333, 0.3091], ["H", 1.0, 0.3333, 0.3091], ["Ga", 0.005, 0.5011, 0.9964], ["Ga", 0.1634, 0.8307, 0.9973], ["Ga", 0.0082, 0.0019, 0.0076], ["Ga", 0.1595, 0.33, 0.9986], ["Ga", 0.341, 0.6771, 0.9982], ["Ga", 0.3411, 0.171, 0.9981], ["Ga", 0.4983, 0.5059, 0.9995], ["Ga", 0.6766, 0.8575, 0.9995], ["Ga", 0.4997, 0.0054, 0.0071], ["Ga", 0.6763, 0.3433, 0.998], ["Ga", 0.8284, 0.6746, 0.9988], ["Ga", 0.822, 0.1537, 0.0002], ["N", 0.171, 0.6699, 0.0112], ["N", 0.3294, 0.9993, 0.0122], ["N", 0.1749, 0.171, 0.0123], ["N", 0.3274, 0.5013, 0.0114], ["N", 0.5064, 0.8418, 0.0134], ["N", 0.5057, 0.3395, 0.0116], ["N", 0.6635, 0.6789, 0.0116], ["N", 0.8441, 0.0042, 0.0152], ["N", 0.6674, 0.1727, 0.0129], ["N", 0.8405, 0.5107, 0.0111], ["N", 0.0009, 0.8323, 0.0131], ["N", 0.9901, 0.3273, 0.0111], ["Ga", 0.1669, 0.6665, 0.0487], ["Ga", 0.33, 0.9994, 0.0502], ["Ga", 0.1703, 0.1701, 0.0504], ["Ga", 0.3325, 0.5004, 0.0491], ["Ga", 0.5001, 0.8318, 0.0509], ["Ga", 0.5016, 0.3346, 0.0491], ["Ga", 0.6663, 0.6681, 0.0493], ["Ga", 0.8331, 0.0001, 0.0519], ["Ga", 0.6686, 0.17, 0.0508], ["Ga", 0.8352, 0.5017, 0.0487], ["Ga", 0.9998, 0.8304, 0.0506], ["Ga", 0.9988, 0.3336, 0.049], ["N", 0.0, 0.5, 0.0625], ["N", 0.1667, 0.8333, 0.0625], ["N", 0.0, 0.0, 0.0625], ["N", 0.1667, 0.3333, 0.0625], ["N", 0.3333, 0.6667, 0.0625], ["N", 0.3333, 0.1667, 0.0625], ["N", 0.5, 0.5, 0.0625], ["N", 0.6667, 0.8333, 0.0625], ["N", 0.5, 0.0, 0.0625], ["N", 0.6667, 0.3333, 0.0625], ["N", 0.8333, 0.6667, 0.0625], ["N", 0.8333, 0.1667, 0.0625], ["Ga", 0.0, 0.5, 0.1003], ["Ga", 0.1667, 0.8333, 0.1003], ["Ga", 0.0, 0.0, 0.1003], ["Ga", 0.1667, 0.3333, 0.1003], ["Ga", 0.3333, 0.6667, 0.1003], ["Ga", 0.3333, 0.1667, 0.1003], ["Ga", 0.5, 0.5, 0.1003], ["Ga", 0.6667, 0.8333, 0.1003], ["Ga", 0.5, 0.0, 0.1003], ["Ga", 0.6667, 0.3333, 0.1003], ["Ga", 0.8333, 0.6667, 0.1003], ["Ga", 0.8333, 0.1667, 0.1003], ["N", 0.1667, 0.6667, 0.1126], ["N", 0.3333, 1.0, 0.1126], ["N", 0.1667, 0.1667, 0.1126], ["N", 0.3333, 0.5, 0.1126], ["N", 0.5, 0.8333, 0.1126], ["N", 0.5, 0.3333, 0.1126], ["N", 0.6667, 0.6667, 0.1126], ["N", 0.8333, 1.0, 0.1126], ["N", 0.6667, 0.1667, 0.1126], ["N", 0.8333, 0.5, 0.1126], ["N", 0.0, 0.8333, 0.1126], ["N", 1.0, 0.3333, 0.1126], ["Ga", 0.1667, 0.6667, 0.1504], ["Ga", 0.3333, 1.0, 0.1504], ["Ga", 0.1667, 0.1667, 0.1504], ["Ga", 0.3333, 0.5, 0.1504], ["Ga", 0.5, 0.8333, 0.1504], ["Ga", 0.5, 0.3333, 0.1504], ["Ga", 0.6667, 0.6667, 0.1504], ["Ga", 0.8333, 1.0, 0.1504], ["Ga", 0.6667, 0.1667, 0.1504], ["Ga", 0.8333, 0.5, 0.1504], ["Ga", 0.0, 0.8333, 0.1504], ["Ga", 1.0, 0.3333, 0.1504], ["N", 0.0, 0.5, 0.1628], ["N", 0.1667, 0.8333, 0.1628], ["N", 0.0, 0.0, 0.1628], ["N", 0.1667, 0.3333, 0.1628], ["N", 0.3333, 0.6667, 0.1628], ["N", 0.3333, 0.1667, 0.1628], ["N", 0.5, 0.5, 0.1628], ["N", 0.6667, 0.8333, 0.1628], ["N", 0.5, 0.0, 0.1628], ["N", 0.6667, 0.3333, 0.1628], ["N", 0.8333, 0.6667, 0.1628], ["N", 0.8333, 0.1667, 0.1628], ["Ga", 0.0, 0.5, 0.2006], ["Ga", 0.1667, 0.8333, 0.2006], ["Ga", 0.0, 0.0, 0.2006], ["Ga", 0.1667, 0.3333, 0.2006], ["Ga", 0.3333, 0.6667, 0.2006], ["Ga", 0.3333, 0.1667, 0.2006], ["Ga", 0.5, 0.5, 0.2006], ["Ga", 0.6667, 0.8333, 0.2006], ["Ga", 0.5, 0.0, 0.2006], ["Ga", 0.6667, 0.3333, 0.2006], ["Ga", 0.8333, 0.6667, 0.2006], ["Ga", 0.8333, 0.1667, 0.2006], ["N", 0.1667, 0.6667, 0.2129], ["N", 0.3333, 1.0, 0.2129], ["N", 0.1667, 0.1667, 0.2129], ["N", 0.3333, 0.5, 0.2129], ["N", 0.5, 0.8333, 0.2129], ["N", 0.5, 0.3333, 0.2129], ["N", 0.6667, 0.6667, 0.2129], ["N", 0.8333, 1.0, 0.2129], ["N", 0.6667, 0.1667, 0.2129], ["N", 0.8333, 0.5, 0.2129], ["N", 0.0, 0.8333, 0.2129], ["N", 1.0, 0.3333, 0.2129], ["H", 0.3333, 1.0, 0.2326], ["H", 0.1667, 0.1667, 0.2326], ["H", 0.3333, 0.5, 0.2326], ["H", 0.5, 0.8333, 0.2326], ["H", 0.6667, 0.6667, 0.2326], ["H", 0.6667, 0.1667, 0.2326], ["H", 0.8333, 0.5, 0.2326], ["H", 0.0, 0.8333, 0.2326], ["H", 1.0, 0.3333, 0.2326], ["Ca", 0.7499, 0.8494, 0.8269], ["Ca", 0.0831, 0.188, 0.8323], ["O", 0.8448, 0.4516, 0.7984], ["O", 0.0606, 0.7835, 0.6386], ["O", 0.3021, 0.3338, 0.8514], ["O", 0.542, 0.7882, 0.7971], ["O", 0.4014, 0.9166, 0.9053], ["Ca", 0.7358, 0.2258, 0.8315], ["O", 0.9992, 0.6882, 0.8509], ["O", 0.0916, 0.2122, 0.6378], ["Ca", 0.7444, 0.5428, 0.8277], ["Ca", 0.2966, 0.5041, 0.9464], ["O", 0.4075, 0.2118, 0.9041], ["O", 0.7332, 0.0183, 0.9723], ["La", 0.4247, 0.8939, 0.8236], ["O", 0.65, 0.5778, 0.6888], ["O", 0.0986, 0.5563, 0.7488], ["O", 0.133, 0.2989, 0.9643], ["O", 0.8389, 0.1347, 0.578], ["Ca", 0.3037, 0.3478, 0.7832], ["O", 0.344, 0.177, 0.5784], ["Ca", 0.5242, 0.3763, 0.5934], ["O", 0.087, 0.1138, 0.9184], ["O", 0.4372, 0.6603, 0.6522], ["O", 0.8062, 0.2242, 0.6326], ["O", 0.6068, 0.0032, 0.8528], ["Ca", 0.4893, 0.4089, 0.7286], ["O", 0.964, 0.3024, 0.8285], ["O", 0.1879, 0.7777, 0.7987], ["Ca", 0.4045, 0.2278, 0.8307], ["Ca", 0.9515, 0.1546, 0.9419], ["O", 0.18, 0.7961, 0.577], ["O", 0.4966, 0.5563, 0.5776], ["O", 0.3983, 0.5236, 0.7484], ["La", 0.5287, 0.3514, 0.9396], ["O", 0.3982, 0.7182, 0.9647], ["Ca", 0.2091, 0.7943, 0.8778], ["La", 0.9367, 0.6255, 0.9398], ["O", 0.9268, 0.9532, 0.6767], ["La", 0.2133, 0.0022, 0.9292], ["Ca", 0.522, 0.9135, 0.9412], ["O", 0.3159, 0.4109, 0.6903], ["O", 0.668, 0.3106, 0.5784], ["O", 0.0025, 0.5076, 0.5779], ["O", 0.6944, 0.8796, 0.6229], ["Ca", 0.2531, 0.2819, 0.8933], ["O", 0.0282, 0.0044, 0.5778], ["Ca", 0.8074, 0.9101, 0.5868], ["Ca", 0.4852, 0.6383, 0.6924], ["O", 0.9557, 0.9605, 0.8464], ["O", 0.1493, 0.5352, 0.6264], ["O", 0.9856, 0.6382, 0.6918], ["Ca", 0.5604, 0.6437, 0.62], ["O", 0.2173, 0.1147, 0.8024], ["Ca", 0.9813, 0.3348, 0.6059], ["Ca", 0.8589, 0.0587, 0.6475], ["O", 0.358, 0.1555, 0.9636], ["Ca", 0.1313, 0.6533, 0.6604], ["Ca", 0.6598, 0.1286, 0.5997], ["Ca", 0.3101, 0.6634, 0.7712], ["O", 0.2353, 0.5025, 0.8029], ["O", 0.3223, 0.6971, 0.8533], ["Ca", 0.2925, 0.0012, 0.7726], ["O", 0.306, 0.8459, 0.683], ["O", 0.0938, 0.8751, 0.7482], ["O", 0.315, 0.9905, 0.8496], ["Ca", 0.9836, 0.6826, 0.5995], ["Ca", 0.4818, 0.36, 0.6711], ["O", 0.7106, 0.5233, 0.7496], ["Ca", 0.3375, 0.9876, 0.5952], ["Ca", 0.6209, 0.3325, 0.7783], ["O", 0.4137, 0.4841, 0.9119], ["O", 0.5681, 0.1098, 0.7965], ["Ca", 0.1544, 0.3842, 0.7308], ["O", 0.6175, 0.3235, 0.8527], ["O", 0.4938, 0.9531, 0.5758], ["Ca", 0.1306, 0.1596, 0.6836], ["Ca", 0.661, 0.1958, 0.6618], ["O", 0.4529, 0.4108, 0.6308], ["Ca", 0.7843, 0.4997, 0.7106], ["Ca", 0.2637, 0.436, 0.6467], ["Ca", 0.0028, 0.036, 0.7541], ["O", 0.0565, 0.7951, 0.9072], ["O", 0.4866, 0.5027, 0.9646], ["Ca", 0.6426, 0.6814, 0.9362], ["O", 0.5218, 0.433, 0.8032], ["O", 0.8165, 0.7044, 0.9646], ["Ca", 0.6059, 0.9641, 0.7679], ["O", 0.3224, 0.1353, 0.6846], ["O", 0.172, 0.3693, 0.5781], ["Ca", 0.1724, 0.1934, 0.5994], ["O", 0.1352, 0.835, 0.9631], ["La", 0.4458, 0.0723, 0.7129], ["O", 0.7266, 0.561, 0.9127], ["O", 0.668, 0.0185, 0.6793], ["Ca", 0.8882, 0.7464, 0.6699], ["O", 0.0141, 0.1669, 0.7168], ["O", 0.4324, 0.2053, 0.7477], ["Ca", 0.566, 0.4686, 0.8805], ["Ca", 0.8066, 0.9901, 0.7079], ["Ca", 0.259, 0.9712, 0.656], ["Ca", 0.0092, 0.3742, 0.7868], ["Ca", 0.2301, 0.6043, 0.5884], ["O", 0.3998, 0.8954, 0.7459], ["Ca", 0.4079, 0.5537, 0.8324], ["La", 0.9589, 0.6646, 0.7733], ["O", 0.0883, 0.2538, 0.7676], ["Ca", 0.4959, 0.1079, 0.8785], ["Ca", 0.1648, 0.7524, 0.7213], ["Ca", 0.8937, 0.7783, 0.8778], ["Ca", 0.6429, 0.6764, 0.7706], ["Ca", 0.5294, 0.8196, 0.882], ["O", 0.0319, 0.5098, 0.9618], ["O", 0.756, 0.9085, 0.7492], ["O", 0.8122, 0.6947, 0.5785], ["O", 0.8335, 0.7402, 0.799], ["Ca", 0.0988, 0.5639, 0.8318], ["O", 0.6178, 0.2931, 0.696], ["O", 0.4643, 0.0489, 0.6325], ["O", 0.6493, 0.6631, 0.8541], ["Ca", 0.5176, 0.8841, 0.649], ["O", 0.7002, 0.347, 0.9634], ["O", 0.6483, 0.8607, 0.9178], ["Ca", 0.0956, 0.8943, 0.8261]]}, "definitions": "The barrier for holes is the channel's valence edge less the insulator's, and that for electrons is the insulator's conduction edge less the channel's. By our own rule, the glass's valence edge passes over one filled level for every 20 anions, which in oxides usually puts it 0.2 to 0.7 eV under the highest, and with nitrogen can put it further. Its conduction edge passes over up to as many empty levels that are spread over fewer than ten atoms.", "notes_on_the_results": {"caveats": ["Half or more of this design's stacks partly crystallised, so its mean barriers aren't those of a wholly amorphous insulator."]}, "run_times": ["r²SCAN and HSE06 on the channel's crystal (4 atoms): 11 s on 16 vCPUs (Intel Xeon).", "melt, quench and vibrations of the glass with PET-MAD, 6 runs (115 atoms): 1,669 to 2,412 s each on 4 vCPUs (AMD EPYC).", "r²SCAN relaxation of the glass in the DFT code, 6 runs (115 atoms): 158 to 982 s each on 16 vCPUs (Intel Xeon).", "levels of the glass in the DFT code, once with HSE06 and twice with dielectric-dependent PBE0, 6 runs (115 atoms): 371 to 755 s each on 16 vCPUs (AMD EPYC, Intel Xeon).", "melt and quench of the insulator on the channel with PET-MAD, 10 runs (292 atoms): 923 to 1,870 s each on 16 vCPUs (AMD EPYC, Intel Xeon).", "r²SCAN relaxation of the stack in the DFT code, 10 runs (382 atoms): 639 to 1,690 s each on 16 vCPUs (Intel Xeon)."]}